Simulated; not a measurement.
{"formula": "LiSc2TaO6", "space_group": "R3", "property": "Bader charges", "method": {"name": "r²SCAN, with Bader's analysis of the density", "program": "our DFT code", "known_error": "In our tests on over 100 crystals, our DFT code's and VASP's mean charges of an element differed by 0.01 e in the median, and by about 0.3 e at most, in perchlorates, where our DFT code's match a calculation with all the electrons."}, "notes": ["A Bader charge is not an oxidation state: in a salt it's usually smaller, and in an alloy it also counts how the atoms share the space.", "Our own script averages the atoms' charges, and gives any maximum of the density on a bond between two like atoms of a non-metal or metalloid to those atoms.", "The values leave out spin–orbit coupling.", "The remaining notes are on the crystal's structure and ground state.", "In a wide-gap oxide of Ti, V, Nb, Ta, Mo or W, the gap in r²SCAN is typically 0 to 15% below the measured edge of absorption, by our tests."], "values": {"mean_charges_e": {"Li": 0.91, "Sc": 2.12, "Ta": 2.96, "O": -1.35}, "mean_basin_volumes_Å3": {"Li": 3.4, "Sc": 8.5, "Ta": 9.1, "O": 14.3}}, "structure": {"cell": {"a": 5.278, "c": 14.335}, "sites": [["Li", "3a", 0, 0, 0], ["Sc", "3a", 0, 0, 0.2307], ["Sc", "3a", 0, 0, 0.7296], ["Ta", "3a", 0, 0, 0.5259], ["O", "9b", 0.0028, 0.3522, 0.7995], ["O", "9b", 0.0524, 0.6796, 0.2905]], "relaxed_in": "r²SCAN", "starting_structure": "a calculated one from the Alexandria database"}, "ground_state": {"method": "r²SCAN", "program": "our DFT code", "energy_above_hull_meV_per_atom": 44, "magnetic_order": "none"}, "run_times": {"this_property": ["Our DFT code, r²SCAN single point with Bader charges (10 atoms, 7×7×7 k-mesh): 21 s on 4 vCPUs (Intel Xeon)."]}}